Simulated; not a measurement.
{"formula": "AgInTeS", "space_group": "Cc", "property": "point defect", "of": {"defect": "Sn on In's site"}, "method": {"name": "r²SCAN+rVV10 supercell at one k-point, searched from several starting structures in PBEsol, corrected for its size, and set against HSE06's band edges", "program": "VASP 6.6.1, with our DFT code for the band edges and the permittivity, and pydefect 0.10.1 for the correction"}, "notes": ["Charges from +1 to −1 were calculated, in a supercell of 48 atoms whose images lie 11.4 Å apart. There, at one mean-value k-point, away from Γ, VASP relaxed eleven defect structures with PBEsol, and then, with r²SCAN+rVV10, the best at each charge that the defect held. A relaxation stops, often at its first step in the second functional, once it is predicted to gain under 4 meV more in the first or 8 meV in the second, and that gain is counted. One that runs out of steps may have up to 50 meV left. The size correction (after Kumagai and Oba) uses a static permittivity of 10.8 to 12.1 by axis.", "The remaining notes are on the crystal's structure and ground state.", "r²SCAN+rVV10 puts Cu's and Ag's filled d levels too high, so such a compound's gap is typically 0.6 to 1.1 eV too narrow, and can close."], "caution": "Some of these results are doubtful; see the notes after them.", "structure": {"cell": {"a": 8.691, "b": 8.729, "c": 7.32, "beta": 124.99}, "sites": [["Ag", "4a", 0, 0.1568, 0], ["In", "4a", 0.0345, 0.3861, 0.5001], ["Te", "4a", 0.1433, 0.1172, 0.7469], ["S", "4a", 0.1464, 0.3856, 0.2531]], "relaxed_in": "r²SCAN+rVV10", "starting_structure": "a calculated one from the Open Quantum Materials Database"}, "values": {"host_band_gap_eV": 1.15, "stable_charges": [1, 0, -1], "transition_levels": [{"charges": "+1/0", "above_valence_band_eV": 1.02, "below_conduction_band_eV": 0.13}, {"charges": "0/-1", "above_valence_band_eV": 1.1, "below_conduction_band_eV": 0.05}], "formation_energy_with_fermi_level_at_valence_band_top_eV": {"+1": -0.14, "0": 0.88, "-1": 1.98}, "formation_energy_with_fermi_level_in_mid_gap_eV": 0.44, "growth_for_these_energies": {"favours_the_defect": "most", "chemical_potentials_from_elements_at_0_K_eV": {"Sn": -0.34, "In": -0.81}, "in_equilibrium_with": ["the phases into which the crystal would decompose, in its place", "solid AgInTe₂ from the Materials Project", "solid AgSnTe₂ (structure by analogy)"]}, "unpaired_electrons": {"+1": 0, "0": 1, "-1": 0}}, "ground_state": {"method": "r²SCAN+rVV10", "program": "our DFT code", "energy_above_hull_meV_per_atom": 34, "magnetic_order": "none"}, "repeats": [{"of": "the study of a defect", "report": ["With r²SCAN+rVV10, our DFT code recomputed the charge states that are stable or nearly so, on VASP's structures, with its own PAW files and elemental energies. The conditions of growth, the permittivity and HSE06's shift of the band edges weren't recomputed. Our DFT code's orbitals weren't examined, so VASP's runs decide which states count, and which of them move with a band edge. VASP's values are in brackets. Counting from the valence-band top, it has (+1/0) at 1.03 eV (1.02 eV); (0/−1) at 1.11 eV (1.10 eV). The defect's formation energy in mid-gap is 0.43 eV (0.44 eV).", "The repeat doesn't remove any doubt that the notes give."], "run_times": {"this_calculation": ["Our DFT code, r²SCAN+rVV10 single point, 4 runs (48 atoms, 1 k-point): from 24 s to 50 s (spin-polarised) on 4 vCPUs (Intel Xeon), summing to 2.2 min.", "pydefect, finite-size charge corrections, 2 runs: 3 s each on 4 vCPUs (AMD EPYC).", "Our DFT code, r²SCAN+rVV10 single point with band energies, 2 runs (8 atoms, 80 k-points): 16 s (bands at 4 k-points) and 20 s (bands at 26 k-points) on 4 vCPUs (Intel Xeon).", "Together these used 11 vCPU-minutes."]}}], "notes_on_the_results": {"notes": ["Aligned by the mean electrostatic potential, HSE06's valence-band top lies 0.32 eV below r²SCAN+rVV10's, and its conduction-band bottom 0.19 eV above r²SCAN+rVV10's, whose gap is 0.64 eV with the supercell's settings. These values leave out spin–orbit coupling, which narrows the ground state's gap by 0.05 eV. Unless it is said below, a deep level stays put while those edges move, so its depth changes by that edge's shift.", "At a charge of +1, it has 2 S at 2.47 Å and 2 Te at 2.78 Å, where In had 2 S at 2.50 Å and 2 Te at 2.78 Å. At a charge of 0, with one unpaired electron and 80% of the atoms' spin on one Sn, two S and two Te, it has 2 S at 2.61 Å and 2 Te at 2.90 Å, where In had 2 S at 2.50 Å and 2 Te at 2.78 Å. At a charge of −1, it has 2 S at 2.74 to 2.79 Å and 2 Te at 3.00 to 3.03 Å, where In had 2 S at 2.50 Å and 2 Te at 2.78 Å, and lies 0.6 Å off the site.", "These energies put the crystal 34 meV per atom above its competing phases of other formulas, so it is taken as level with them, which narrows the chemical potentials' range or fixes them.", "These further numbers aren't settled. At a charge of 0 the search for a trapped electron found one that is bound by 0.19 eV, but only 23% of it lies on its leading atom. The distortion that traps the electron costs 0.36 eV, so that its light would peak at 0.61 eV.", "With the Fermi level less than 0.14 eV above the valence-band top its energy is below zero, so it would form until it had pushed the Fermi level back.", "The level (0/−1) lies inside r²SCAN's own conduction band, and would leave the gap if it moved with that edge to HSE06's. The level (0/−1) lies so near the conduction-band bottom that the charge −1 may not be stable. The charge 0 is stable by only 0.04 eV, which is within this method's error, so it may not be stable at all. Only the nearest neighbours are listed, so longer bonds may be left out."], "on_the_method": {"known_error": "Twenty donors' levels were 0.15 eV from measured ones on average, but the seven deeper than 0.1 eV were 0.4 off and the worst 1.4; formation energies were 0.5 eV off for Schottky and Frenkel pairs, nearly all in halides, and a like calculation of neutral oxygen vacancies was 0.8 eV off."}}, "run_times": {"this_property": ["Our DFT code, r²SCAN single point, 2 runs (8 atoms): 7 s (45 k-points) and 15 s (180 k-points) on 4 vCPUs (AMD EPYC).", "Our DFT code, r²SCAN single point with band energies (8 atoms, 5×5×5 k-mesh, bands at 171 k-points): 21 s on 16 vCPUs (AMD EPYC).", "Our DFT code, r²SCAN single point with band energies (8 atoms, 5×5×5 k-mesh, bands at 5 k-points): 23 s on 4 vCPUs (AMD EPYC).", "Our DFT code, HSE06 single point with band energies (8 atoms, 75 k-points, bands at 1 k-point): 2.2 min on 16 vCPUs (AMD EPYC).", "Our DFT code, HSE06 single point (8 atoms, 75 k-points): 1.8 min on 16 vCPUs (AMD EPYC).", "Our DFT code, r²SCAN single point with band energies (8 atoms, 80 k-points, bands at 4 k-points): 12 s on 4 vCPUs (AMD EPYC).", "Our DFT code, r²SCAN DFPT Γ-point phonons, permittivity and Born charges with their ground state (8 atoms, 180 k-points, further k-points of its own for the field's response): 2.6 min on 16 vCPUs (AMD EPYC).", "pydefect, finite-size charge corrections, 15 runs: 2 to 3 s each on 4 vCPUs, summing to 32 s.", "Its runs, timed or not, include those on the perfect crystal, and any on an element, but not those behind its hull of competing phases."]}}